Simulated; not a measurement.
{"title": "HfCl₄ leaving (*Cl)₃(*O)(*OH)HfCl, on bare monoclinic HfO₂(001) (after 4 HCl)", "sort": "desorption of a product", "process": "chemical etching, by neutral molecules or atoms in a vacuum, with no ions, light or solvent", "equation": "(*Cl)₃(*O)(*OH)HfCl → the surface without it + HfCl₄(g)", "notation": "A star marks an atom that is bound to the rest of the solid, a dot a dangling bond, and (g) one molecule or atom in the gas.", "surface": "bare monoclinic HfO₂(001). The surface had already been through *Hf + *O + HCl(g) → *Hf–Cl + *O–H. Then came *HfCl + *O + HCl(g) → *HfCl–Cl + *O–H. Then came *HfCl₂ + *O + HCl(g) → *HfCl₂–Cl + *O–H. Then came *HfCl₃ + *O + HCl(g) → *HfCl₃–Cl + *O–H. Each earlier step gave the lowest such product that a search found, whatever its barrier. A freer search of one of those steps ended with another bond broken, and the search for this step didn't start from that form, whatever its energy.", "series": [{"series": "A surface atom desorbs with its end groups (the earlier steps: 4 × HCl on one cation; what leaves with it: Cl₄)", "what_changes": "the surface and its site", "here": "bare monoclinic HfO₂(001); Hf"}, {"series": "A surface atom desorbs with its end groups (the surface: bare monoclinic HfO₂(001); the earlier steps: 4 × HX on one Hf; what leaves with it: X₄; the atom: Hf)", "what_changes": "the halogen X", "here": "Cl"}], "method": {"slab": "The slab was cut from the bulk crystal, with 4 trilayers, of which the lowest is held. Its back is bare and relaxed. For this record DFT relaxed all but the 24 held atoms of the slab's 104 (Hf₃₂H₄O₆₄Cl₄), in a periodic cell of 10.18 by 10.37 Å at 90° (1.06 nm²) that is 25 Å high.", "dft": "Plane-wave PAW DFT, with a cutoff of 540 eV (around which the plane waves fade out), the Γ point alone, Gaussian smearing of 0.01 eV and a dipole correction. Each gas is one molecule in a box, at the same cutoff. Structures were converged on r²SCAN+rVV10's own forces, to 0.03 eV/Å unless a doubt says otherwise, by our optimiser, in which a learned potential only chooses the next point. Each energy is then a single point with a search for lower electronic states, magnetic ones included. The values in HSE06-D3(BJ), rev-vdW-DF2, RPBE and ωB97M-V are such single points on r²SCAN+rVV10's structures, and not those methods' own minima or saddles. RPBE has no dispersion term, so can put a state that dispersion binds, as it does a large adsorbed molecule, far too high.", "search": "Paths were searched with the potential PET-MAD (PET-MAD-S 1.6, learned from r²SCAN without spin), with D3(BJ) added. From 1 choice of reacting atoms it relaxed 100 poses with the bonds half made, tried to climb from 7 of them to saddles, and drove the bonds from 10 other starts, and found 8 paths, repeats included. 4 of the lowest paths were then tried in DFT. The record gives the lowest, preferring those without side reactions. Each saddle has a negative curvature in DFT, and was followed down on both sides. A lower path, or another reaction altogether, may exist. Beside those counts, a second search from 25 new starts, with another learned potential, offered DFT one further path. The lowest product was also sought by a second search, from new starts. DFT also relaxed another form of the surface before the step, which this case's own runs had met.", "zero_point_terms": "They are harmonic, from the vibrations of 15 atoms at and around the reacting bonds, with all the others held.", "warnings": "The optimiser's points go through the program's interface for dynamics, which can warn of a trajectory's energy whenever the search jumps to an unrelated structure. A real change of electronic state at a given structure shows against its single point, and is then listed as a doubt."}, "known_errors": ["This sort of step hasn't been checked against measurements. Where 17 saddles from the same search were set against experiments, mostly for small molecules on silicon and metals, r²SCAN+rVV10's energy from the gas was off by 0.38 eV on average (70% of their mean size), and too low in 16.", "In a random 44 steps with a whole barrier, a harder search from another seed moved that by a mean 0.04 eV (3%), and lowered no highest saddle by over 0.05 eV, but in two it found only a barrier 0.3 or 0.5 eV (5 or 48%) higher. Of eight with a partial or stray path, it lowered one by 1.05 eV (75% of those barriers' mean). Of 11 with no barrier, it gave a saddle in one. ", "Energies are electronic ones, extrapolated to no smearing, with no zero-point, thermal or entropy terms and no spin–orbit coupling. They hold for this slab and coverage, and the slab's size wasn't varied for this case.", "A surface that earlier steps prepared may not be in its lowest form. "], "doubts": ["Some of these results are doubtful; see the notes after them."], "reacting_bonds": {"mechanism_searched": "The reacting Hf atom and its Cl₄ are drawn away from every atom that holds them. They may rest on others before they desorb.", "site_and_mechanism": "directly", "bonds_to_break": ["Hf85–O77", "Hf85–O93", "Cl97–Hf84", "Cl99–Hf81", "Cl103–Hf82"]}, "outcome": "Three saddles were found on the path. The step's largest rise is from the path's end to the products apart. The group first moves to another site (Hf84–Cl103, Hf85–O92, Hf85–O95 and Hf87–Cl101 formed), so the saddles are those of that move, and not of its leaving.", "values": [{"quantity": "barrier, for a move to another site"}, {"quantity": "reverse barrier, for a move to another site"}, {"quantity": "largest rise", "definition": "Each method's own largest rise from one state to a later one, between the reactants and the products, among the states that it calculated. In r²SCAN+rVV10 it's from the path's end to the products apart.", "eV": {"r²SCAN+rVV10": 2.73, "HSE06-D3(BJ)": 2.93, "rev-vdW-DF2": 2.24, "RPBE": 0.72, "ωB97M-V": 2.91}, "agreement": "The slab's 4 methods with dispersion span 0.69 eV, or 25% of r²SCAN+rVV10's value.", "zero_point_term_to_add_eV": {"r²SCAN+rVV10": -0.03}}, {"quantity": "reaction energy"}, {"quantity": "reaction energy before anything leaves, for a move to another site"}, {"quantity": "desorption energy of what leaves", "definition": "The energy of the products apart less that of the path's end. It includes the surface's relaxation afterwards, and no barrier to it was searched for.", "eV": {"r²SCAN+rVV10": 2.73, "HSE06-D3(BJ)": 2.93, "rev-vdW-DF2": 2.24, "RPBE": 0.72, "ωB97M-V": 2.91}, "agreement": "The slab's 4 methods with dispersion agree on the sign, and span 0.69 eV, or 25% of r²SCAN+rVV10's value. RPBE, without dispersion, has the same sign as r²SCAN+rVV10.", "zero_point_term_to_add_eV": {"r²SCAN+rVV10": -0.03}}, {"quantity": "reaction energy, from a lower form of the surface"}], "notes": ["A separate search over sites and conformers found no product of this equation alone that lies more than 0.05 eV below this path's.", "The first search's path had its top at +0.49 eV from the surface before the step in r²SCAN+rVV10, and a saddle at which none of the step's bonds was clearly changing. So the search was repeated from another seed. That gave a path whose saddles and end reach +0.49 eV, and whose reaction energy, with any further reactions, is +1.75 eV. It was less sound or not clearly better, so this record gives the first. The first's reaction energy is +1.75 eV."], "states": {"about": "All of these are r²SCAN+rVV10's, unless a key names another method. An atom's number is its place in the cell, and a bonded neighbour is any atom within about 1.3 times the sum of the covalent radii, which at a saddle can be a mere contact. Energies count from the surface before the step, with any arriving gas far away. An imaginary wavenumber is from DFT's curvature along a direction that the optimiser's model gave, so its size is a lower limit. Stiff vibrations are the harmonic ones above 1300 cm⁻¹, of the atoms around the reacting bonds alone. A slab's gap and edges are those of the whole thin slab at its k-points, surface states and underside included, so they aren't the material's own. Where a molecule has no bound empty level, its LUMO is a state of its box. The dipole is the whole cell's, and is positive where its positive end is on top.", "in_order": [{"state": "the surface before the step", "is": "a minimum", "energy_eV": 0.0, "lengths_Å": {"Hf85–O77": 1.98, "Hf85–O93": 2.25, "Cl97–Hf84": 2.6, "Cl99–Hf81": 2.69, "Cl103–Hf82": 2.75}, "stiff_vibrations_per_cm": [3557, 3728], "bonded_neighbours_Å": {"O77": "Hf85 1.98, Hf83 2.04, Hf61 2.20", "Hf81": "O89 1.95, O79 2.02, O65 2.05, O73 2.21, O93 2.25, O69 2.30, Cl99 2.69", "Hf82": "O94 2.00, O80 2.02, O74 2.16, O90 2.18, O70 2.24, O66 2.25, Cl103 2.75", "Hf84": "O96 2.00, O78 2.06, O72 2.16, O76 2.17, O92 2.22, O68 2.27, Cl97 2.60", "Hf85": "O77 1.98, O93 2.25, Cl101 2.30, Cl97 2.57, Cl103 2.59, Cl99 2.60", "O93": "H102 0.97, Hf81 2.25, Hf85 2.25, Hf86 2.39", "Cl97": "Hf85 2.57, Hf84 2.60", "Cl99": "Hf85 2.60, Hf81 2.69", "Cl103": "Hf85 2.59, Hf82 2.75"}, "bader_charges_e": {"O77": -1.31, "Hf81": 2.65, "Hf82": 2.72, "Hf84": 2.69, "Hf85": 2.53, "O93": -1.3, "Cl97": -0.68, "Cl99": -0.69, "Cl103": -0.69}, "gap_eV": {"r²SCAN+rVV10": 3.75, "HSE06-D3(BJ)": 4.86}, "band_edges_from_the_vacuum_eV": {"r²SCAN+rVV10": {"highest_filled": -7.38, "lowest_empty": -3.63}, "HSE06-D3(BJ)": {"highest_filled": -8.13, "lowest_empty": -3.27}}, "dipole_e_Å": 0.01}, {"state": "the path's start", "is": "a minimum", "energy_eV": 0.04, "lengths_Å": {"Hf85–O77": 1.99, "Hf85–O93": 2.25, "Cl97–Hf84": 2.61, "Cl99–Hf81": 2.67, "Cl103–Hf82": 2.72}}, {"state": "saddle 1", "is": "a saddle", "energy_eV": 0.49, "lengths_Å": {"Hf85–O77": 2.01, "Hf85–O93": 2.32, "Cl97–Hf84": 3.42, "Cl99–Hf81": 2.68, "Cl103–Hf82": 2.67}, "imaginary_wavenumber_per_cm": 74, "stiff_vibrations_per_cm": [3545, 3729], "bonded_neighbours_Å": {"O77": "Hf85 2.01, Hf83 2.08, Hf61 2.37", "Hf81": "O89 1.96, O79 2.03, O65 2.07, O73 2.20, O93 2.23, O69 2.28, Cl99 2.68", "Hf82": "O94 2.01, O80 2.03, O90 2.17, O74 2.19, O66 2.24, O70 2.25, Cl103 2.67", "Hf84": "O96 1.99, O78 2.04, O72 2.10, O92 2.12, O76 2.19, O68 2.25", "Hf85": "O77 2.01, O93 2.32, Cl101 2.33, Cl97 2.39, Cl99 2.58, Cl103 2.67", "O93": "H102 0.97, Hf81 2.23, Hf86 2.32, Hf85 2.32", "Cl97": "Hf85 2.39", "Cl99": "Hf85 2.58, Hf81 2.68", "Cl103": "Hf85 2.67, Hf82 2.67"}, "bader_charges_e": {"O77": -1.33, "Hf81": 2.66, "Hf82": 2.72, "Hf84": 2.7, "Hf85": 2.5, "O93": -1.31, "Cl97": -0.67, "Cl99": -0.69, "Cl103": -0.69}, "gap_eV": {"r²SCAN+rVV10": 3.76, "HSE06-D3(BJ)": 4.73}, "dipole_e_Å": -0.08}, {"state": "intermediate 1", "is": "a minimum", "energy_eV": -0.51, "lengths_Å": {"Hf85–O77": 1.98, "Hf85–O93": 2.32, "Cl97–Hf84": 4.83, "Cl99–Hf81": 2.66, "Cl103–Hf82": 2.96}, "stiff_vibrations_per_cm": [3518, 3617], "bonded_neighbours_Å": {"O77": "Hf85 1.98, Hf83 2.04", "Hf81": "O89 1.96, O79 2.05, O65 2.09, O73 2.22, O93 2.23, O69 2.30, Cl99 2.66", "Hf82": "O94 1.98, O80 2.01, O90 2.18, O74 2.19, O66 2.22, O70 2.26, Cl103 2.96", "Hf84": "O96 1.98, O78 2.02, O92 2.07, O72 2.15, O76 2.18, O68 2.22", "Hf85": "O77 1.98, O93 2.32, Cl97 2.39, Cl101 2.42, Cl103 2.54, Cl99 2.60", "O93": "H102 0.97, Hf81 2.23, Hf86 2.27, Hf85 2.32", "Cl97": "Hf85 2.39", "Cl99": "Hf85 2.60, Hf81 2.66", "Cl103": "Hf85 2.54, Hf82 2.96"}, "bader_charges_e": {"O77": -1.32, "Hf81": 2.67, "Hf82": 2.72, "Hf84": 2.71, "Hf85": 2.53, "O93": -1.32, "Cl97": -0.62, "Cl99": -0.69, "Cl103": -0.7}, "gap_eV": {"r²SCAN+rVV10": 4.0, "HSE06-D3(BJ)": 4.96}, "dipole_e_Å": -0.42, "other_bonds_since_the_reactants": "Hf61–O77 parted"}, {"state": "saddle 2", "is": "a saddle", "energy_eV": -0.04, "lengths_Å": {"Hf85–O77": 1.97, "Hf85–O93": 3.61, "Cl97–Hf84": 4.72, "Cl99–Hf81": 2.7, "Cl103–Hf82": 3.36}, "imaginary_wavenumber_per_cm": 66, "stiff_vibrations_per_cm": [3478, 3823], "bonded_neighbours_Å": {"O77": "Hf85 1.97, Hf83 2.04", "Hf81": "O89 2.00, O79 2.09, O93 2.12, O65 2.12, O73 2.22, O69 2.29, Cl99 2.70", "Hf82": "O94 1.94, O80 1.99, O90 2.16, O74 2.17, O66 2.20, O70 2.29", "Hf84": "O96 1.99, O78 2.01, O92 2.07, O72 2.13, O76 2.21, O68 2.25", "Hf85": "O77 1.97, Cl101 2.35, Cl103 2.43, Cl97 2.44, Cl99 2.62", "O93": "H102 0.96, Hf86 2.09, Hf81 2.12", "Cl97": "Hf85 2.44", "Cl99": "Hf85 2.62, Hf81 2.70", "Cl103": "Hf85 2.43"}, "bader_charges_e": {"O77": -1.31, "Hf81": 2.71, "Hf82": 2.71, "Hf84": 2.71, "Hf85": 2.51, "O93": -1.29, "Cl97": -0.65, "Cl99": -0.71, "Cl103": -0.68}, "gap_eV": {"r²SCAN+rVV10": 4.08, "HSE06-D3(BJ)": 5.04}, "dipole_e_Å": -0.3, "other_bonds_since_the_reactants": "Hf61–O77 parted"}, {"state": "intermediate 2", "is": "a minimum", "energy_eV": -0.53, "lengths_Å": {"Hf85–O77": 2.14, "Hf85–O93": 4.08, "Cl97–Hf84": 4.62, "Cl99–Hf81": 2.65, "Cl103–Hf82": 3.62}, "stiff_vibrations_per_cm": [3266, 3842], "bonded_neighbours_Å": {"O77": "Hf83 2.01, Hf85 2.14, Hf61 2.37", "Hf81": "O89 2.02, O79 2.10, O93 2.13, O65 2.14, O73 2.20, O69 2.29, Cl99 2.65", "Hf82": "O94 1.94, O80 1.98, O90 2.14, O74 2.16, O66 2.18, O70 2.28", "Hf84": "O96 1.99, O78 2.03, O92 2.13, O72 2.15, O76 2.24, O68 2.25, Cl103 2.84", "Hf85": "O95 2.04, O77 2.14, Cl101 2.33, Cl97 2.46, Cl103 2.47, Cl99 2.96", "O93": "H102 0.96, Hf86 2.10, Hf81 2.13", "Cl97": "Hf85 2.46", "Cl99": "Hf81 2.65, Hf85 2.96", "Cl103": "Hf85 2.47, Hf84 2.84"}, "bader_charges_e": {"O77": -1.33, "Hf81": 2.71, "Hf82": 2.71, "Hf84": 2.7, "Hf85": 2.53, "O93": -1.28, "Cl97": -0.67, "Cl99": -0.73, "Cl103": -0.69}, "gap_eV": {"r²SCAN+rVV10": 4.09, "HSE06-D3(BJ)": 5.06}, "dipole_e_Å": -0.28, "other_bonds_since_the_reactants": "Hf84–Cl103 and Hf85–O95 formed"}, {"state": "saddle 3", "is": "a saddle", "energy_eV": 0.0, "lengths_Å": {"Hf85–O77": 3.33, "Hf85–O93": 4.6, "Cl97–Hf84": 4.77, "Cl99–Hf81": 3.95, "Cl103–Hf82": 3.91}, "imaginary_wavenumber_per_cm": 21, "stiff_vibrations_per_cm": [3642, 3824], "bonded_neighbours_Å": {"O77": "Hf83 1.92, Hf61 2.04", "Hf81": "O89 2.03, O65 2.04, O79 2.07, O93 2.11, O73 2.17, O69 2.21", "Hf82": "O94 1.95, O80 1.99, O90 2.16, O74 2.17, O66 2.19, O70 2.20", "Hf84": "O96 1.98, O78 2.05, O72 2.17, O92 2.21, O76 2.23, O68 2.27, Cl103 2.60", "Hf85": "O95 2.01, Cl101 2.34, Cl97 2.35, Cl99 2.42, Cl103 2.59", "O93": "H102 0.96, Hf81 2.11, Hf86 2.18", "Cl97": "Hf85 2.35", "Cl99": "Hf85 2.42", "Cl103": "Hf85 2.59, Hf84 2.60"}, "bader_charges_e": {"O77": -1.27, "Hf81": 2.7, "Hf82": 2.71, "Hf84": 2.69, "Hf85": 2.5, "O93": -1.28, "Cl97": -0.62, "Cl99": -0.68, "Cl103": -0.71}, "gap_eV": {"r²SCAN+rVV10": 4.25, "HSE06-D3(BJ)": 5.35}, "dipole_e_Å": -0.02, "other_bonds_since_the_reactants": "Hf85–O95 formed"}, {"state": "the path's end", "is": "a minimum", "energy_eV": -0.97, "lengths_Å": {"Hf85–O77": 4.12, "Hf85–O93": 5.61, "Cl97–Hf84": 4.9, "Cl99–Hf81": 5.56, "Cl103–Hf82": 4.03}, "stiff_vibrations_per_cm": [3618, 3811], "bonded_neighbours_Å": {"O77": "Hf83 1.91, Hf61 2.02", "Hf81": "O89 2.02, O65 2.04, O79 2.05, O93 2.11, O73 2.16, O69 2.21", "Hf82": "O94 1.95, O80 2.00, O90 2.14, O70 2.15, O74 2.17, O66 2.21", "Hf84": "O96 1.99, O78 2.02, O72 2.15, O76 2.19, O68 2.23, O92 2.28, Cl103 2.80", "Hf85": "O95 2.05, O92 2.21, Cl99 2.34, Cl97 2.36, Cl103 2.52, Cl101 2.60", "O93": "H102 0.96, Hf81 2.11, Hf86 2.20", "Cl97": "Hf85 2.36", "Cl99": "Hf85 2.34", "Cl103": "Hf85 2.52, Hf84 2.80"}, "bader_charges_e": {"O77": -1.25, "Hf81": 2.7, "Hf82": 2.72, "Hf84": 2.7, "Hf85": 2.55, "O93": -1.29, "Cl97": -0.65, "Cl99": -0.63, "Cl103": -0.69}, "gap_eV": {"r²SCAN+rVV10": 4.25, "HSE06-D3(BJ)": 5.35}, "dipole_e_Å": -0.12, "other_bonds_since_the_reactants": "Hf84–Cl103, Hf85–O92, Hf85–O95 and Hf87–Cl101 formed"}, {"state": "the surface after the step", "is": "a minimum", "stiff_vibrations_per_cm": [3674, 3792], "bonded_neighbours_Å": {"O77": "Hf83 1.94, Hf61 2.02", "Hf81": "O89 2.03, O65 2.03, O79 2.06, O93 2.15, O73 2.16, O69 2.19", "Hf82": "O94 1.96, O80 1.99, O66 2.16, O74 2.18, O70 2.19, O90 2.21", "Hf84": "O96 1.99, O78 2.01, O92 2.10, O72 2.12, O76 2.17, O68 2.24", "O93": "H102 0.96, Hf81 2.15, Hf86 2.20"}, "bader_charges_e": {"O77": -1.28, "Hf81": 2.69, "Hf82": 2.71, "Hf84": 2.7, "O93": -1.29}, "gap_eV": {"r²SCAN+rVV10": 4.25, "HSE06-D3(BJ)": 5.35}, "band_edges_from_the_vacuum_eV": {"r²SCAN+rVV10": {"highest_filled": -6.44, "lowest_empty": -2.19}, "HSE06-D3(BJ)": {"highest_filled": -7.15, "lowest_empty": -1.8}}, "dipole_e_Å": 0.56}, {"state": "the leaving gas", "is": "a molecule of HfCl₄", "bonded_neighbours_Å": {"Hf85": "Cl97 2.30, Cl99 2.30, Cl101 2.30, Cl103 2.30", "Cl97": "Hf85 2.30", "Cl99": "Hf85 2.30", "Cl103": "Hf85 2.30"}, "bader_charges_e": {"Hf85": 2.39, "Cl97": -0.6, "Cl99": -0.6, "Cl103": -0.6}, "homo_lumo_gap_eV": {"r²SCAN+rVV10": 5.88, "HSE06-D3(BJ)": 6.82}}]}, "structures": {"about": "Positions in Å of the reacting groups and the atoms that hold them, with the vacuum along +z. The minima and saddles are r²SCAN+rVV10's. The slab is periodic in its plane, so two bonded atoms may be printed a cell apart.", "the path's start": "Hf61 4.23 2.36 12.56; O65 0.68 3.75 12.91; O66 1.00 -1.64 12.92; O68 6.01 -1.69 12.92; O69 2.65 1.32 13.63; O70 2.84 -3.87 13.31; O72 7.97 -3.89 13.29; O73 3.10 3.98 13.65; O74 3.33 -1.35 13.82; O76 8.37 -1.28 13.69; O77 4.94 1.78 14.55; O78 5.25 -3.60 14.36; O79 -0.03 1.65 14.26; O80 0.16 -3.57 14.30; Hf81 1.40 2.99 14.68; Hf82 1.83 -2.56 14.81; Hf83 6.67 2.83 14.80; Hf84 7.02 -2.60 14.74; Hf85 3.73 1.10 15.97; Hf86 4.06 -5.11 14.98; Hf87 8.86 0.27 15.03; O89 0.32 4.24 15.70; O90 0.48 -0.98 15.43; O92 8.10 -1.33 16.19; O93 3.16 3.28 16.00; O94 2.72 -4.01 15.88; O95 7.80 1.65 15.94; O96 7.80 -4.01 15.90; Cl97 5.53 -0.71 15.73; Cl99 1.31 1.49 16.89; Cl101 4.81 1.67 17.95; H102 2.86 3.44 16.91; Cl103 2.88 -1.20 16.92", "saddle 1": "Hf61 4.21 2.35 12.54; O65 0.69 3.77 12.94; O66 1.01 -1.63 12.92; O68 5.98 -1.58 13.09; O69 2.61 1.40 13.41; O70 2.87 -3.82 13.32; O72 7.99 -3.89 13.28; O73 3.13 4.01 13.66; O74 3.33 -1.26 13.81; O76 8.39 -1.28 13.66; O77 4.86 1.73 14.73; O78 5.25 -3.54 14.44; O79 0.00 1.63 14.25; O80 0.17 -3.55 14.30; Hf81 1.49 2.95 14.66; Hf82 1.83 -2.50 14.81; Hf83 6.63 2.81 14.80; Hf84 7.07 -2.67 14.73; Hf85 3.91 1.26 16.44; Hf86 4.04 -5.08 15.02; Hf87 8.87 0.28 15.00; O89 0.38 4.20 15.69; O90 0.45 -0.95 15.45; O92 8.03 -1.36 16.09; O93 3.14 3.43 16.07; O94 2.69 -3.96 15.89; O95 7.84 1.68 15.91; O96 7.87 -4.07 15.89; Cl97 5.68 -0.31 16.77; Cl99 1.38 1.52 16.93; Cl101 4.58 2.27 18.43; H102 2.74 3.67 16.92; Cl103 2.90 -1.17 16.86", "saddle 2": "Hf61 4.20 2.36 12.46; O65 0.75 3.71 13.01; O66 0.93 -1.60 12.90; O68 5.98 -1.59 13.04; O69 2.65 1.42 13.35; O70 2.84 -3.85 13.34; O72 7.96 -3.91 13.28; O73 3.19 3.98 13.67; O74 3.24 -1.23 13.78; O76 8.41 -1.31 13.71; O77 5.05 1.60 14.95; O78 5.20 -3.51 14.40; O79 0.02 1.58 14.39; O80 0.17 -3.59 14.27; Hf81 1.60 2.89 14.77; Hf82 1.73 -2.45 14.76; Hf83 6.61 2.90 14.76; Hf84 7.00 -2.67 14.72; Hf85 4.93 1.03 16.82; Hf86 3.93 -4.99 15.04; Hf87 8.78 0.29 15.05; O89 0.26 4.04 15.70; O90 0.41 -1.00 15.68; O92 7.48 -1.12 16.01; O93 2.88 3.91 16.11; O94 2.69 -3.67 15.92; O95 7.64 1.65 15.97; O96 7.91 -3.99 15.90; Cl97 6.47 0.13 18.49; Cl99 2.31 1.15 16.70; Cl101 4.74 2.88 18.27; H102 2.65 3.96 17.05; Cl103 4.34 -1.31 16.55", "saddle 3": "Hf61 4.25 2.31 12.55; O65 0.69 3.78 13.01; O66 0.92 -1.57 12.93; O68 6.00 -1.59 13.07; O69 2.52 1.47 13.35; O70 2.83 -3.81 13.34; O72 7.97 -3.89 13.29; O73 3.16 4.03 13.66; O74 3.27 -1.19 13.83; O76 8.41 -1.30 13.74; O77 5.01 1.66 14.32; O78 5.28 -3.66 14.32; O79 0.00 1.61 14.46; O80 0.16 -3.57 14.32; Hf81 1.56 2.95 14.66; Hf82 1.78 -2.48 14.73; Hf83 6.49 2.85 14.68; Hf84 7.00 -2.67 14.80; Hf85 6.00 0.76 17.37; Hf86 3.94 -5.03 15.06; Hf87 8.88 0.18 15.02; O89 0.22 4.04 15.72; O90 0.67 -0.88 15.66; O92 8.10 -1.35 16.20; O93 2.80 3.82 16.13; O94 2.78 -3.63 15.95; O95 7.36 1.30 15.99; O96 7.84 -4.09 15.90; Cl97 7.02 -0.52 19.06; Cl99 3.59 0.98 17.42; Cl101 6.25 2.81 18.48; H102 2.36 4.05 16.95; Cl103 5.23 -1.45 16.26", "the path's end": "Hf61 4.25 2.31 12.52; O65 0.70 3.79 12.99; O66 0.90 -1.56 12.96; O68 6.00 -1.58 13.09; O69 2.53 1.47 13.32; O70 2.84 -3.80 13.31; O72 7.94 -3.90 13.32; O73 3.16 4.04 13.67; O74 3.28 -1.21 13.85; O76 8.41 -1.33 13.81; O77 4.97 1.63 14.28; O78 5.25 -3.64 14.37; O79 0.06 1.60 14.40; O80 0.18 -3.63 14.28; Hf81 1.57 2.96 14.64; Hf82 1.80 -2.55 14.72; Hf83 6.47 2.74 14.71; Hf84 6.97 -2.66 14.78; Hf85 6.97 0.17 17.58; Hf86 3.99 -5.10 15.10; Hf87 9.01 0.20 15.05; O89 0.25 4.06 15.70; O90 0.63 -1.04 15.68; O92 8.00 -1.35 16.34; O93 2.85 3.71 16.15; O94 2.78 -3.71 15.95; O95 7.41 1.21 15.87; O96 7.91 -3.99 15.93; Cl97 7.28 -1.21 19.46; Cl99 5.54 1.84 18.37; Cl101 9.48 0.81 17.72; H102 2.38 3.96 16.95; Cl103 5.21 -1.19 16.39"}, "notes_on_the_results": {"doubts": ["Another proposed path, which might be lower, came to nothing in DFT. It reacted in another way first.", "At saddle 3 none of the step's own bonds is clearly forming or breaking: each is either well beyond a bond's length or little changed by the unstable mode, in which H100 moves most. So it's either a very loose saddle or that of another motion on the way, such as a group's turning. Values that rest on it are this path's, and a better path may lie lower."]}, "run_times": ["search for the lowest product with the learned potential PET-MAD and D3(BJ), 7 runs (98 to 104 atoms): 244 to 625 s each on 16 vCPUs (AMD EPYC, Intel Xeon).", "r²SCAN+rVV10 relaxation, with the learned potential PET-MAD choosing the steps, 24 runs (96 to 104 atoms): 36 to 136 s each on 16 vCPUs (AMD EPYC, Intel Xeon).", "r²SCAN+rVV10 single point, with a search for lower electronic states, 40 runs (96 to 104 atoms): 70 to 1,257 s each on 16 vCPUs (AMD EPYC, Intel Xeon, Intel Xeon 6975P-C).", "r²SCAN+rVV10 relaxation of a molecule in the DFT code, with the learned potential PET-MAD choosing the steps, 4 runs (2 to 5 atoms): 11 to 82 s each on 8 vCPUs (AMD EPYC, Intel Xeon).", "r²SCAN+rVV10 single point of a molecule in the DFT code, with a search for lower electronic states, 4 runs (2 to 5 atoms): 15 to 116 s each on 8 vCPUs (AMD EPYC, Intel Xeon).", "relaxations with the learned potential PET-MAD and D3(BJ) (104 atoms): 382 s on 8 vCPUs (AMD EPYC).", "search for the step's paths with the learned potential PET-MAD and D3(BJ), 2 runs (104 atoms): 5,245 to 8,136 s each on 16 vCPUs (AMD EPYC, Intel Xeon).", "starts for a second search with the learned potential PET-MAD and D3(BJ), 2 runs (104 atoms): 176 to 233 s each on 8 vCPUs (AMD EPYC).", "searches for saddles and their ends with a learned potential, and not DFT, 2 runs (104 atoms): 121 to 212 s each on one shared H100.", "single points on a second search's paths with the learned potential PET-MAD and D3(BJ), 2 runs (104 atoms): 119 to 177 s each on 4 vCPUs (AMD EPYC, Intel Xeon).", "r²SCAN+rVV10 search for saddles and their ends in the DFT code, with the learned potential PET-MAD choosing the steps, 2 runs (104 atoms): 4,670 to 4,879 s each on 16 vCPUs (AMD EPYC).", "first guesses at the step's saddles with the learned potential PET-MAD and D3(BJ) (104 atoms): 280 s on 16 vCPUs (AMD EPYC).", "relaxations with a learned potential, and not DFT (99 atoms): 16 s on one shared H100.", "checks of the proposed structures with the learned potential PET-MAD and D3(BJ) (104 atoms): 57 s on 8 vCPUs (AMD EPYC).", "rev-vdW-DF2 single point of a molecule in the DFT code, with a search for lower electronic states (5 atoms): 19 s on 8 vCPUs (AMD EPYC).", "RPBE single point of a molecule in the DFT code, with a search for lower electronic states (5 atoms): 21 s on 8 vCPUs (AMD EPYC).", "HSE06-D3(BJ) single point of a molecule in the DFT code, with a search for lower electronic states (5 atoms): 22 s on 8 vCPUs (AMD EPYC).", "ωB97M-V single point of a molecule in the DFT code, with a search for lower electronic states (5 atoms): 115 s on 8 vCPUs (AMD EPYC).", "rev-vdW-DF2 single point, with a search for lower electronic states, 3 runs (104 atoms): 56 to 292 s each on 16 vCPUs (AMD EPYC, Intel Xeon, Intel Xeon 6975P-C).", "RPBE single point, with a search for lower electronic states, 3 runs (104 atoms): 39 to 53 s each on 16 vCPUs (AMD EPYC, Intel Xeon 6975P-C).", "HSE06-D3(BJ) single point, with a search for lower electronic states (104 atoms): 15 s on one H200.", "ωB97M-V single point, with a search for lower electronic states (104 atoms): 37 s on one H200.", "rev-vdW-DF2 single points on 7 structures in the DFT code, with a search for lower electronic states, 2 runs (104 atoms): 410 to 437 s each on 16 vCPUs (AMD EPYC, Intel Xeon 6975P-C).", "RPBE single points on 7 structures in the DFT code, with a search for lower electronic states, 2 runs (104 atoms): 218 to 267 s each on 16 vCPUs (AMD EPYC).", "HSE06-D3(BJ) single points on 7 structures in the DFT code, with a search for lower electronic states (104 atoms): 101 s on one H200.", "ωB97M-V single points on 7 structures in the DFT code, with a search for lower electronic states (104 atoms): 257 s on one H200.", "r²SCAN+rVV10 force constants by finite differences in the DFT code, 16 runs (99 to 104 atoms): 896 to 1,572 s each on 16 vCPUs (AMD EPYC 9755, Intel Xeon 6975P-C, Intel Xeon Platinum 8488C).", "r²SCAN+rVV10 force constants by finite differences in the DFT code (5 atoms): 84 s on 8 vCPUs (AMD EPYC).", "HSE06-D3(BJ) single point, with a search for lower electronic states (104 atoms): 406 s on 16 vCPUs (AMD EPYC).", "ωB97M-V single point, with a search for lower electronic states (104 atoms): 3,250 s on 16 vCPUs (AMD EPYC 9755).", "HSE06-D3(BJ) single points on 7 structures in the DFT code, with a search for lower electronic states (104 atoms): 3,437 s on 16 vCPUs (AMD EPYC).", "ωB97M-V single points on 7 structures in the DFT code, with a search for lower electronic states (104 atoms): 13,066 s on 16 vCPUs (AMD EPYC).", "HSE06-D3(BJ) single point, with a search for lower electronic states (104 atoms): 20 s on one H100.", "ωB97M-V single point, with a search for lower electronic states (104 atoms): 47 s on one H100."]}